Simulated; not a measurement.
{"formula": "Y5Ge2Bi", "space_group": "I4/mcm", "property": "plasma frequency and Fermi velocity", "method": {"name": "r²SCAN", "program": "The DFT code and BoltzTraP2 26.3.1", "known_error": "In our tests on 28 metals, its plasma frequencies missed the measured ones by 13% in the median and were mostly too high, most of all in the magnets Fe and FeSn, at 1.7 and 2.6 times the measured."}, "notes": ["BoltzTraP2 interpolated the bands from 330 irreducible k-points. The sums over the Fermi surface are at 300 K, without spin–orbit coupling. The plasma frequency is Drude's, unscreened. All electrons are taken to have one mean free path λ, which isn't calculated. Correlations that make electrons heavier are left out.", "These are the figures of the magnetic order that is given, and can change much with that order."], "caution": "The crystal's structure or ground state is in some doubt; see the notes after the results.", "values": {"plasma_frequency_eV": 1.78, "rms_fermi_velocity_1e5_m_per_s": 2.28, "resistivity_times_mean_free_path_1e-16_ohm_m2": 38.9, "lowest_plasma_frequency_eV": 1.61, "highest_plasma_frequency_eV": 2.08, "resistivity_times_mean_free_path_along_best_axis_1e-16_ohm_m2": 30.3, "resistivity_times_mean_free_path_along_worst_axis_1e-16_ohm_m2": 45.4, "spin_polarisation_of_current_percent": 48}, "structure": {"cell": {"a": 7.917, "c": 13.659}, "sites": [["Y", "4c", 0, 0, 0], ["Y", "16l", 0.1544, 0.6544, 0.1397], ["Ge", "8h", 0.3486, 0.8486, 0], ["Bi", "4a", 0, 0, 0.25]], "relaxed_in": "r²SCAN", "starting_structure": "a calculated one from the Alexandria database"}, "ground_state": {"method": "r²SCAN", "program": "dft", "energy_above_hull_meV_per_atom": 36, "magnetic_order": "ferromagnetic"}, "notes_on_the_results": {"notes": ["The plasma frequency is 1.61 eV in the ab plane and 2.08 along c, with a root mean square of 1.78.", "The resistivity times λ is 45.4 × 10⁻¹⁶ Ω m² in the ab plane and 30.3 along c, with a harmonic mean of 38.9.", "The mean plasma frequency is 1.53 eV for the majority spin and 0.91 eV for the minority spin, which add in squares. In these sums the two spins have 0.52 and 0.10 states per eV and atom, with root-mean-square velocities of 2.14 and 2.91 × 10⁵ m/s. With one relaxation time, the current's spin polarisation is 48%, in favour of the majority spin.", "The remaining notes are on the crystal's structure and ground state.", "DFT often gives a metal weak moments that the real one lacks, so this one's may not be real."]}, "run_times": {"this_property": ["r²SCAN single point with band energies, 7 runs (16 atoms, 200 k-points, spin-polarised): from 30 s (bands at 27 k-points) to 2.2 min (bands at 320 k-points) on 16 vCPUs, summing to 8.4 min.", "BoltzTraP2, band interpolation and Boltzmann transport, 4 runs (16 atoms): from 3 s (18 bands, 148 irreducible k-points) to 4 s (19 bands, 330 irreducible k-points) on 4 vCPUs (AMD EPYC), summing to 15 s.", "Together these used 2.3 vCPU-hours."]}}